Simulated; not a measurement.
{"material": "amorphous SnO₂", "defect": "Br in place of O", "method": "These results are calculated by density functional theory, in the hybrid HSE06 unless a key names another functional. The film is modelled by 6 periodic cells, with no surface, which were chosen from 8 for a low energy and a wide gap. First the learned potential PET-MAD-S 1.6 quenched them from the melt at about 60 K/ps, with springs to keep hot anions from pairing. r²SCAN then aged each by keeping whichever of over 100 local disturbances lowered it, and r²SCAN+rVV10 relaxed it to zero stress. Plain r²SCAN then relaxed its atoms once more. Each site is a random O atom of a cell. The film only relaxes about the defect, and isn't melted or annealed with it, so an impurity that was there during growth may be bonded otherwise. Our plane-wave PAW DFT code relaxed each charge at fixed volume and spin, first in r²SCAN (500 eV) from distorted starts and from the neighbouring charges' structures, and then in HSE06 (450 eV) from the best of those, at the k-point (¼, ¼, ¼), with Γ too for the band edges. Spin–orbit coupling and zero-point motion are left out. Charged cells have Kumagai and Oba's correction, and vertical levels that of Gake et al., both in our own code, with the film's dielectric constants from perturbation theory in r²SCAN, at Γ in one to three of its cells.", "known_error": "In our tests, mostly on vacancies, H and main-group guests in oxides and nitrides, a site's thermodynamic level in HSE06 moved by 0.05 eV in VASP at the same structures (root mean square), by 0.2 in a cell four times as large, and by 0.2 with 60% more starts, which moved a mean of six sites by 0.1. Most hardly moved, and a few by 1 eV or more. Those starts moved HSE06's vertical levels by 0.4 eV, and formation energies in both HSE06 and r²SCAN by 0.2, apart from two sites in Si₃N₄. Where we compared them, HSE06's gaps of such cells lay from about 1.5 eV under measured ones (SiO₂ and AlN) to about 1 over (Nb₂O₅), so whether a level near an edge is in a real film's gap isn't settled.", "check_against_measurements": "In HSE06, eleven vertical levels in amorphous oxides were 0.9 eV from measured absorption, photoemission and detrapping energies (root mean square), which misses our bar of 0.6, though an absorption also has the attraction that these leave out. The error in a change was 1.2 eV, against 2.1 for predicting none. HSE06's thermodynamic levels in two silicate glasses failed against redox potentials in melts: under 80% of pairs were in order, and changes were worse than predicting none. A melt compensates each charge and these cells don't, and the errors follow the defect's charge, by about 1 eV for each unit.", "definitions": "A level is the Fermi level at which two relaxed charges are equal in energy, whatever barrier lies between them. A vertical level keeps the atoms of its first charge, and has no attraction between electron and hole. Each method's edges are its own highest filled and lowest empty levels of the same cell with nothing added. They can be tail states, and they and the film's own traps can lie on the miscoordinated atoms that a fast quench leaves. U is the level at which a charge gains an electron less that at which it loses one. It is given only at sites where every carrier is on or beside the defect, so its mean needn't be the difference of the mean levels. A carrier counts as spread if under about half of it lies in a sphere of 15 atoms' volume. So small a cell can't hold a shallow, hydrogen-like state. A state with no unpaired electron is spin-restricted. Each method has its own state of each charge, which is the lowest that it found, except that one with a spread carrier has to be 0.7 eV lower to count, and one with a carrier trapped elsewhere 0.5 eV. Charges that weren't tried can be lower, as the film itself can trap further carriers. A bond is any contact within 0.45 Å of the covalent radii's sum that no third atom bridges at over 80°. Formation energies have the Fermi level at the method's own valence edge, and exchange atoms with solid Br₂ and O₂ molecules. They leave out what the glass itself gained, where undoing the defect shows a gain. An atom's spin or share is that in its Voronoi cell.", "charges_tried": ["+1", "0", "−1"], "site": "6 of 6", "place_angstrom": [9.99, 1.33, 8.86], "bonds_of_the_O_that_was_there_in_r2scan": "Sn at 2.06, Sn at 2.12, Sn at 2.24 Å", "the_host_cells_atoms_by_number_of_bonds_in_r2scan": {"O": {"2": 8, "3": 61, "4": 1}, "Sn": {"5": 7, "6": 28}}, "structure_before_relaxing_made_from_the_r2scan_host": {"lattice_angstrom": [[11.036, -0.02, -0.331], [-0.02, 10.767, -0.171], [-0.331, -0.171, 11.378]], "positions_angstrom": {"O1": [4.85, 9.28, 6.89], "O2": [3.89, 9.91, 4.09], "O3": [2.71, 6.24, 3.47], "O4": [9.47, 9.41, 8.02], "O5": [6.16, 4.84, 8.57], "O6": [8.44, 7.43, 4.58], "O7": [1.76, 2.31, 2.91], "O8": [10.11, 1.2, 3.82], "O9": [5.57, 9.32, 1.49], "O10": [2.18, 9.19, 8.8], "O11": [1.41, 1.11, 9.73], "O12": [7.77, 2.54, 9.96], "O13": [6.33, 2.31, 7.04], "O14": [0.44, 9.58, 10.88], "O15": [3.7, 8.34, 10.75], "O16": [6.9, 0.8, 0.77], "O17": [3.95, 3.95, 4.07], "O18": [7.13, 0.04, 8.0], "O19": [1.82, 6.3, 9.83], "O20": [2.27, 10.71, 1.93], "O21": [5.94, 9.47, 9.78], "O22": [2.13, 7.87, 5.91], "O23": [10.85, 1.7, 0.72], "O24": [-0.2, 7.07, 3.4], "O25": [8.54, 2.58, 1.86], "O26": [10.04, 9.32, 5.06], "O27": [0.37, 2.41, 6.87], "O28": [5.15, 2.22, 10.38], "O29": [0.41, 4.64, 2.21], "O30": [4.96, 6.5, 1.28], "O31": [3.71, 0.07, 11.08], "O32": [8.27, 8.08, 1.56], "O33": [3.18, 2.52, 0.39], "O34": [0.71, 10.38, 7.2], "O35": [2.19, 5.55, 7.22], "O36": [7.56, 7.76, 10.46], "O37": [3.95, 7.14, 8.32], "O38": [6.51, 0.27, 5.11], "O39": [2.63, 3.28, 8.81], "O40": [7.45, 5.03, 0.3], "O41": [5.82, 8.35, 4.37], "O42": [4.09, 4.14, 6.58], "O43": [0.75, 4.85, 5.16], "O44": [4.21, 1.64, 5.51], "O45": [4.13, 0.46, 8.41], "O46": [6.8, 5.04, 5.98], "O47": [0.28, 3.77, 10.74], "O48": [0.1, 4.55, 8.33], "O49": [8.9, 5.67, 9.53], "O50": [8.75, 3.62, 7.44], "O51": [8.96, 1.18, 6.1], "O52": [8.42, 10.25, 10.65], "O53": [2.62, 5.11, 1.09], "O54": [7.68, 7.57, 7.45], "O55": [9.31, 3.83, 4.5], "O56": [1.39, 0.34, 4.61], "O57": [6.19, 5.39, 3.31], "O58": [2.34, 7.82, 1.09], "O59": [9.43, 5.92, 6.42], "O60": [4.3, 4.95, 10.26], "O61": [8.78, 5.51, 2.22], "O62": [4.53, 6.48, 5.41], "O63": [-0.05, 7.38, 8.27], "O64": [10.6, 9.62, 1.99], "O65": [6.87, 2.84, 3.99], "O66": [7.91, 10.31, 2.98], "O67": [4.86, 1.07, 2.82], "O68": [10.82, 6.63, 0.1], "O69": [5.52, 3.57, 1.5], "Sn70": [4.28, 5.11, 2.45], "Sn71": [-0.12, 5.76, 9.91], "Sn72": [5.42, 0.49, 6.83], "Sn73": [8.78, 6.56, 0.27], "Sn74": [3.81, 5.01, 8.33], "Sn75": [3.31, 1.68, 9.77], "Sn76": [8.8, 1.57, 0.14], "Sn77": [7.35, 4.09, 2.28], "Sn78": [3.29, 6.45, 11.25], "Sn79": [0.55, 2.72, 8.95], "Sn80": [5.83, 10.04, 3.29], "Sn81": [1.43, 3.25, 1.09], "Sn82": [8.2, 1.77, 7.95], "Sn83": [-0.12, 0.58, 5.96], "Sn84": [6.14, 3.91, 10.3], "Sn85": [9.55, 7.96, 6.49], "Sn86": [3.93, 8.38, 5.34], "Sn87": [5.52, 3.35, 5.45], "Sn88": [7.88, 5.45, 7.72], "Sn89": [11.24, 10.25, 8.74], "Sn90": [9.36, 8.68, 3.19], "Sn91": [6.6, 6.61, 4.8], "Sn92": [8.15, 1.3, 4.24], "Sn93": [7.17, 9.48, 0.36], "Sn94": [10.37, 4.1, 6.19], "Sn95": [4.18, 9.2, 8.94], "Sn96": [2.78, 5.3, 5.3], "Sn97": [0.42, 0.61, 2.7], "Sn98": [1.91, 7.44, 7.88], "Sn99": [3.13, 1.02, 3.88], "Sn100": [5.05, 1.63, 0.93], "Sn101": [2.59, 9.67, 0.28], "Sn102": [7.71, 9.14, 8.89], "Sn103": [1.22, 6.54, 2.03], "Sn104": [10.31, 5.11, 3.42], "Br105": [9.99, 1.33, 8.86]}}, "gap_in_hse06_ev": 2.37, "gap_in_r2scan_ev": 1.29, "levels": [{"charges": "+1/0", "above_valence_edge_in_hse06_ev": null, "below_conduction_edge_in_hse06_ev": null, "notes_on_hse06": ["Here there is no value, as a carrier is spread over the cell at charge 0."]}, {"charges": "0/−1", "above_valence_edge_in_hse06_ev": null, "below_conduction_edge_in_hse06_ev": null, "notes_on_hse06": ["Here there is no value, as a carrier is spread over the cell at charge 0 and −1."]}], "states_in_hse06": [{"charge": "+1", "unpaired_electrons": 0, "lowest_of_the_charges_tried_at_fermi_levels": "throughout the gap", "formation_energy_in_r2scan_ev": 1.35, "correction_included_in_hse06_ev": 0.21, "bonds_of_the_added_Br": "Sn at 2.51, Sn at 2.85, Sn at 2.95 Å", "other_minima": [{"uncorrected_energy_over_this_in_hse06_ev": 0.15, "unpaired_electrons": 0}], "unpaired_electrons_tried_in_either_method": [0], "starts": {"HSE06": 2, "r²SCAN": 6}, "largest_force_ev_per_angstrom": 0.031, "relaxed_positions_of_atoms_that_moved_over_0.15_angstrom": {"O2": [3.93, 9.71, 4.01], "O3": [2.56, 6.32, 3.46], "O4": [9.57, 9.7, 8.0], "O5": [6.16, 4.71, 8.77], "O6": [8.68, 7.35, 4.61], "O7": [1.75, 2.16, 2.92], "O10": [2.38, 9.1, 8.4], "O12": [7.63, 3.15, 11.32], "O13": [5.99, 2.33, 6.96], "O14": [0.66, 9.52, 10.71], "O15": [3.62, 8.24, 10.61], "O16": [6.87, 0.73, 0.99], "O17": [3.77, 3.95, 3.87], "O19": [1.57, 6.34, 9.81], "O22": [2.45, 7.45, 5.91], "O23": [10.69, 1.7, 0.85], "O25": [8.39, 2.45, 2.33], "O27": [0.33, 2.6, 6.4], "O29": [0.54, 4.62, 2.43], "O30": [4.84, 6.6, 1.26], "O31": [3.79, 0.02, 11.21], "O34": [0.72, 11.17, 7.3], "O35": [2.25, 5.3, 7.35], "O36": [7.81, 7.9, 10.45], "O37": [4.06, 6.97, 8.28], "O38": [6.36, 0.41, 5.08], "O39": [3.0, 2.99, 8.5], "O40": [7.09, 5.64, 0.34], "O41": [6.11, 8.41, 4.53], "O42": [4.2, 4.34, 6.31], "O43": [0.63, 5.13, 5.3], "O44": [3.89, 1.47, 5.52], "O45": [4.18, 0.31, 8.49], "O46": [6.67, 5.61, 6.34], "O47": [0.46, 3.57, 10.92], "O48": [0.12, 4.19, 8.43], "O49": [8.94, 5.56, 9.65], "O50": [8.52, 3.78, 7.33], "O51": [8.89, 1.32, 5.92], "O52": [8.32, 10.36, 10.78], "O54": [7.8, 7.81, 7.64], "O55": [9.15, 4.2, 4.6], "O56": [1.31, 0.12, 4.55], "O57": [6.41, 5.43, 3.18], "O59": [9.58, 6.09, 6.89], "O60": [4.05, 4.87, 10.21], "O61": [8.99, 5.37, 1.96], "O62": [4.63, 6.38, 4.72], "O63": [0.23, 8.05, 7.79], "O65": [6.75, 2.96, 4.13], "O69": [5.58, 3.65, 1.37], "Sn70": [4.33, 5.45, 2.68], "Sn71": [-0.11, 5.25, 10.15], "Sn72": [5.28, 0.4, 6.82], "Sn74": [4.1, 4.88, 8.2], "Sn75": [3.4, 1.55, 9.88], "Sn76": [8.71, 1.58, 0.49], "Sn77": [7.43, 4.17, 2.01], "Sn78": [3.15, 6.38, 11.22], "Sn79": [1.08, 2.43, 8.25], "Sn81": [1.6, 3.3, 1.26], "Sn82": [7.87, 1.92, 7.5], "Sn83": [-0.2, 0.63, 5.78], "Sn84": [5.9, 4.05, 10.67], "Sn86": [4.14, 8.22, 5.26], "Sn87": [5.12, 3.04, 5.17], "Sn88": [7.83, 5.65, 7.92], "Sn89": [11.57, 9.89, 8.5], "Sn91": [6.81, 6.57, 4.71], "Sn92": [8.07, 1.45, 4.07], "Sn94": [10.24, 4.29, 6.27], "Sn95": [4.32, 9.03, 8.86], "Sn96": [2.66, 5.41, 5.29], "Sn98": [2.0, 7.18, 7.92], "Sn99": [3.03, 0.75, 3.8], "Sn102": [7.86, 9.39, 8.97], "Br105": [9.6, 1.77, 9.31]}}, {"charge": "0", "unpaired_electrons": 1, "carriers": "some spread over the cell", "bonds_of_the_added_Br": "Sn at 2.52, Sn at 2.85, Sn at 2.93 Å", "atoms_with_most_spin": [{"atom": "Sn96", "spin": 0.02, "from_the_added_atom_angstrom": 7.0, "bonds": "O at 2.04, O at 2.05, O at 2.10, O at 2.13, O at 2.15, O at 2.28, O at 2.33 Å"}], "other_minima": [{"uncorrected_energy_over_this_in_hse06_ev": 0.27, "unpaired_electrons": 1}], "unpaired_electrons_tried_in_either_method": [1], "starts": {"HSE06": 4, "r²SCAN": 15}, "largest_force_ev_per_angstrom": 0.005, "relaxed_positions_of_atoms_that_moved_over_0.15_angstrom": {"O2": [3.93, 9.72, 4.01], "O3": [2.56, 6.33, 3.46], "O4": [9.57, 9.72, 8.0], "O5": [6.16, 4.72, 8.77], "O6": [8.69, 7.35, 4.6], "O10": [2.39, 9.11, 8.41], "O12": [7.64, 3.16, 11.31], "O13": [5.99, 2.35, 6.95], "O14": [0.66, 9.52, 10.71], "O15": [3.63, 8.24, 10.61], "O16": [6.88, 0.75, 0.99], "O17": [3.78, 3.95, 3.86], "O19": [1.58, 6.36, 9.81], "O22": [2.45, 7.46, 5.91], "O23": [10.73, 1.73, 0.85], "O25": [8.41, 2.46, 2.32], "O26": [10.02, 9.47, 5.07], "O27": [0.33, 2.62, 6.4], "O29": [0.54, 4.62, 2.43], "O30": [4.84, 6.62, 1.26], "O31": [3.79, 0.03, 11.21], "O34": [0.72, 11.18, 7.3], "O35": [2.24, 5.31, 7.35], "O36": [7.81, 7.92, 10.45], "O37": [4.06, 6.98, 8.27], "O38": [6.36, 0.42, 5.08], "O39": [3.0, 2.99, 8.5], "O40": [7.09, 5.65, 0.34], "O41": [6.11, 8.42, 4.53], "O42": [4.19, 4.35, 6.3], "O43": [0.62, 5.15, 5.3], "O44": [3.9, 1.48, 5.53], "O45": [4.18, 0.32, 8.49], "O46": [6.67, 5.61, 6.33], "O47": [0.48, 3.59, 10.91], "O48": [0.12, 4.21, 8.42], "O49": [8.94, 5.57, 9.65], "O50": [8.52, 3.79, 7.33], "O51": [8.89, 1.33, 5.92], "O52": [8.33, 10.37, 10.78], "O54": [7.8, 7.83, 7.63], "O55": [9.15, 4.21, 4.59], "O56": [1.31, 0.12, 4.55], "O57": [6.4, 5.44, 3.18], "O59": [9.57, 6.11, 6.88], "O60": [4.06, 4.88, 10.22], "O61": [8.99, 5.39, 1.95], "O62": [4.63, 6.39, 4.71], "O63": [0.23, 8.06, 7.8], "O65": [6.75, 2.97, 4.1], "O69": [5.58, 3.66, 1.37], "Sn70": [4.32, 5.46, 2.68], "Sn71": [-0.1, 5.27, 10.14], "Sn72": [5.28, 0.42, 6.81], "Sn74": [4.1, 4.88, 8.2], "Sn75": [3.39, 1.56, 9.88], "Sn76": [8.73, 1.59, 0.48], "Sn77": [7.43, 4.18, 2.01], "Sn79": [1.07, 2.44, 8.26], "Sn81": [1.59, 3.3, 1.26], "Sn82": [7.87, 1.94, 7.5], "Sn83": [-0.19, 0.64, 5.78], "Sn84": [5.9, 4.06, 10.67], "Sn85": [9.5, 8.11, 6.5], "Sn86": [4.14, 8.23, 5.26], "Sn87": [5.13, 3.06, 5.16], "Sn88": [7.82, 5.66, 7.92], "Sn89": [11.58, 9.9, 8.5], "Sn91": [6.82, 6.58, 4.7], "Sn92": [8.08, 1.46, 4.06], "Sn94": [10.24, 4.3, 6.27], "Sn95": [4.32, 9.04, 8.86], "Sn96": [2.65, 5.42, 5.29], "Sn98": [2.0, 7.19, 7.92], "Sn99": [3.04, 0.76, 3.8], "Sn102": [7.86, 9.4, 8.97], "Br105": [9.61, 1.78, 9.31]}}, {"charge": "−1", "unpaired_electrons": 0, "carriers": "some spread over the cell", "bonds_of_the_added_Br": "Sn at 2.52, Sn at 2.84, Sn at 2.93 Å", "other_minima": [{"uncorrected_energy_over_this_in_hse06_ev": 0.16, "unpaired_electrons": 0}, {"uncorrected_energy_over_this_in_hse06_ev": 0.63, "unpaired_electrons": 2}], "unpaired_electrons_tried_in_either_method": [0, 2], "starts": {"HSE06": 3, "r²SCAN": 27}, "largest_force_ev_per_angstrom": 0.026, "relaxed_positions_of_atoms_that_moved_over_0.15_angstrom": {"O2": [3.93, 9.72, 4.01], "O3": [2.56, 6.34, 3.46], "O4": [9.57, 9.72, 7.99], "O5": [6.16, 4.71, 8.76], "O6": [8.7, 7.33, 4.58], "O10": [2.38, 9.11, 8.41], "O12": [7.64, 3.16, 11.31], "O13": [5.98, 2.36, 6.94], "O14": [0.66, 9.51, 10.72], "O15": [3.63, 8.24, 10.6], "O16": [6.88, 0.75, 0.99], "O17": [3.77, 3.95, 3.85], "O18": [7.05, 0.15, 7.93], "O19": [1.58, 6.36, 9.81], "O22": [2.45, 7.46, 5.91], "O23": [10.75, 1.74, 0.84], "O25": [8.43, 2.47, 2.31], "O26": [10.01, 9.47, 5.07], "O27": [0.34, 2.62, 6.39], "O29": [0.53, 4.63, 2.44], "O30": [4.84, 6.62, 1.26], "O31": [3.79, 0.02, 11.22], "O34": [0.73, 11.17, 7.3], "O35": [2.24, 5.3, 7.35], "O36": [7.8, 7.92, 10.44], "O37": [4.07, 6.98, 8.27], "O38": [6.36, 0.43, 5.07], "O39": [3.0, 2.99, 8.5], "O40": [7.08, 5.65, 0.34], "O41": [6.12, 8.42, 4.53], "O42": [4.18, 4.35, 6.29], "O43": [0.61, 5.17, 5.3], "O44": [3.89, 1.48, 5.53], "O45": [4.17, 0.32, 8.49], "O46": [6.67, 5.6, 6.33], "O47": [0.49, 3.6, 10.91], "O48": [0.12, 4.2, 8.41], "O49": [8.93, 5.57, 9.65], "O50": [8.52, 3.79, 7.33], "O51": [8.89, 1.33, 5.92], "O52": [8.34, 10.37, 10.77], "O54": [7.79, 7.83, 7.62], "O55": [9.15, 4.2, 4.59], "O56": [1.31, 0.1, 4.55], "O57": [6.4, 5.44, 3.17], "O59": [9.57, 6.1, 6.88], "O60": [4.05, 4.88, 10.22], "O61": [8.99, 5.39, 1.95], "O62": [4.63, 6.39, 4.7], "O63": [0.23, 8.06, 7.8], "O64": [10.5, 9.66, 1.86], "O65": [6.75, 2.97, 4.08], "O69": [5.58, 3.66, 1.36], "Sn70": [4.32, 5.46, 2.68], "Sn71": [-0.1, 5.27, 10.14], "Sn72": [5.27, 0.42, 6.81], "Sn74": [4.1, 4.88, 8.2], "Sn75": [3.39, 1.55, 9.89], "Sn76": [8.74, 1.59, 0.47], "Sn77": [7.43, 4.17, 2.01], "Sn79": [1.08, 2.44, 8.25], "Sn81": [1.57, 3.3, 1.26], "Sn82": [7.87, 1.94, 7.49], "Sn83": [-0.19, 0.64, 5.78], "Sn84": [5.9, 4.05, 10.66], "Sn85": [9.51, 8.11, 6.5], "Sn86": [4.14, 8.23, 5.26], "Sn87": [5.13, 3.06, 5.15], "Sn88": [7.82, 5.67, 7.92], "Sn89": [11.58, 9.9, 8.5], "Sn91": [6.82, 6.58, 4.7], "Sn92": [8.08, 1.46, 4.06], "Sn94": [10.24, 4.29, 6.26], "Sn95": [4.33, 9.03, 8.86], "Sn96": [2.64, 5.42, 5.29], "Sn98": [2.0, 7.19, 7.92], "Sn99": [3.04, 0.76, 3.81], "Sn102": [7.86, 9.41, 8.96], "Sn104": [10.28, 5.28, 3.45], "Br105": [9.61, 1.78, 9.31]}}]}